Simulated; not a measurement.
{"formula": "K2Cr(CO3)(PO4)", "space_group": "P2_1/m", "property": "altermagnetism and spin splitting", "method": {"name": "r²SCAN+U (U = 1 eV on Cr)", "program": "dft", "known_error": "Its classing of a given order agreed with a second analysis for all 137 antiferromagnets in our tests, so it is as sure as the calculated order and structure."}, "notes": ["These values belong to the calculated collinear order, which may well not be the real one, and another order would have others.", "The remaining notes are on the crystal's structure and ground state.", "In our tests on oxides, the gap in r²SCAN with a U missed measured ones by 0.5 eV on average, and was about as often too wide as too narrow.", "r²SCAN+U can choose the wrong magnetic order, or give one to a crystal that really has none."], "values": {"is_altermagnet": false, "largest_spin_moment_within_a_sphere_μB": 2.46}, "structure": {"cell": {"a": 5.49, "b": 6.593, "c": 9.627, "beta": 91.24}, "sites": [["K", "4f", 0.2506, 0.0275, 0.2572], ["Cr", "2e", 0.2226, 0.25, 0.8576], ["C", "2e", 0.2635, 0.25, 0.6076], ["P", "2e", 0.7241, 0.25, 0.0667], ["O", "2e", 0.0552, 0.25, 0.6708], ["O", "2e", 0.288, 0.25, 0.4808], ["O", "2e", 0.4461, 0.25, 0.6984], ["O", "2e", 0.451, 0.25, 0.0213], ["O", "2e", 0.8886, 0.25, 0.9392], ["O", "4f", 0.2247, 0.5596, 0.8439]], "relaxed_in": "r²SCAN+U (U = 1 eV on Cr)", "starting_structure": "a calculated one from the Materials Project"}, "ground_state": {"method": "r²SCAN+U", "program": "dft", "energy_above_hull_meV_per_atom": 22, "magnetic_order": "antiferromagnetic"}, "notes_on_the_results": {"notes": ["In the calculated order, spins are opposed in all of the Cr–Cr pairs at 4.97 Å and in all at 5.23 Å. The real crystal's pattern can be another.", "It isn't an altermagnet, since an inversion takes one spin's atoms to the other's, which makes the two spins' bands the same at every k-point. None of the orders that were searched is one."]}}